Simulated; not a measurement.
{"formula": "CrPd14Cu", "space_group": "P4/mmm", "property": "relaxed structure and formation energy", "method": {"name": "r²SCAN", "program": "dft", "known_error": "On magnetic metals in our tests, it missed measured formation enthalpies by 0.08 eV per atom and volumes by 2% on average. Its competing phases and elements may have used any of our builds. Put on one zero, their energies agreed within 0.13 meV per atom in nine of ten, but about one magnetic run in fifty ended in another state."}, "notes": ["A learned potential took the relaxation's first steps, and DFT finished it. No distortion of lower symmetry was looked for, except any that an order of spins or orbitals brings, so the crystal may be unstable against one.", "The hull is built from a list of measured and predicted phases of these elements, in the same method. Most of those were relaxed by a learned potential and then loosely by DFT, which in a few left the potential's cell as it was.", "In our tests the cohesive energies of 22 transition metals missed by 0.4 eV per atom on average, and a compound carries its elements' errors in proportion.", "The states at the Fermi level are averaged over about 0.1 eV.", "A label such as Pd1 counts that element's sites, in the structure's order.", "The formation energy is relative to antiferromagnetic bcc Cr, fcc Pd (ferromagnetic in r²SCAN, unlike the real metal; the moments lower that metal by about 10 meV per Pd atom) and fcc Cu.", "Our list of phases has no other structure of this formula, so none was compared.", "r²SCAN puts the magnetic metals Cr, Fe and Co too low in energy beside many of their compounds, so one that has been made can seem unstable, most of all where that element is among its competing phases. In our tests, the formation energies of CoSb, Co₂P, Zr₂Co, HfCo₂, FeGe, FeSi and Cr₃Si lay about 0.1 to 0.2 eV per atom above measured ones, but those of Pt's alloys with Cr or Fe (CrPt₃, FePt, FePt₃ and Fe₃Pt) lay about as far below.", "r²SCAN can give a metal moments that are too large, or that the real one lacks, and can choose the wrong order."], "structure": {"cell": {"a": 5.501, "c": 7.763}, "sites": [["Cr", "1a", 0, 0, 0], ["Pd", "1b", 0, 0, 0.5], ["Pd", "1d", 0.5, 0.5, 0.5], ["Pd", "2e", 0, 0.5, 0.5], ["Pd", "2f", 0, 0.5, 0], ["Pd", "8r", 0.2499, 0.2499, 0.2439], ["Cu", "1c", 0.5, 0.5, 0]], "relaxed_in": "r²SCAN", "before_relaxation": {"source": "a calculated one from the Alexandria database", "space_group": "P4/mmm", "cell": {"a": 5.568, "c": 7.821}, "sites": [["Cr", "1a", 0, 0, 0], ["Pd", "1b", 0, 0, 0.5], ["Pd", "1d", 0.5, 0.5, 0.5], ["Pd", "2e", 0, 0.5, 0.5], ["Pd", "2f", 0, 0.5, 0], ["Pd", "8r", 0.2493, 0.2493, 0.2432], ["Cu", "1c", 0.5, 0.5, 0]]}}, "values": {"formation_energy_eV_per_atom": -0.054, "energy_above_hull_meV_per_atom": 5, "cohesive_energy_eV_per_atom": 4.1, "band_gap_eV": 0.0, "states_at_fermi_level_per_eV_per_atom": 1.34, "unenhanced_sommerfeld_coefficient_mJ_per_K2_per_mol_of_atoms": 3.17, "density_g_per_cm3": 11.35, "volume_Å3_per_atom": 14.68, "magnetic_order": "ferromagnetic", "kind_of_order_is_decided_in_this_method": true, "net_moment_μB_per_formula_unit": 0.85, "dimensions_of_bonding": 3, "is_polar": false, "nearest_neighbours_Å": {"Cr–Pd": 2.71, "Pd–Cu": 2.71, "Pd–Pd": 2.71}, "neighbours": {"Cr": "12 Pd (8 at 2.71 and 4 at 2.75 Å) [cuboctahedron]", "Pd1, Pd2 and Pd3": "12 Pd at 2.75 to 2.78 Å [cuboctahedron]", "Pd4": "8 Pd at 2.71 Å, 2 Cr at 2.75 Å and 2 Cu at 2.75 Å [cuboctahedron]", "Pd5": "1 Cr at 2.71 Å, 10 Pd (2 at 2.71, 4 at 2.75 and 4 at 2.78 Å) and 1 Cu at 2.71 Å [cuboctahedron]", "Cu": "12 Pd (8 at 2.71 and 4 at 2.75 Å) [cuboctahedron]"}, "shortest_distances_of_other_pairs_Å": {"Cr–Cu": 3.89}, "lowest_mixture_of_other_formulas": [{"formula": "CrPd8", "space_group": "I4/mmm", "share_of_atoms": 0.562, "formation_energy_eV_per_atom": -0.078, "structure_is_from": "OQMD"}, {"formula": "Pd", "share_of_atoms": 0.312}, {"formula": "PdCu", "space_group": "Pm-3m", "share_of_atoms": 0.125, "formation_energy_eV_per_atom": -0.124, "structure_is_from": "the Materials Project"}], "energy_above_that_mixture_meV_per_atom": 5}, "run_times": {"relaxation_and_ground_state": ["The learned potential PET-OMat, first guess at the structure, which DFT may not use (16 atoms): 10 s on 4 vCPUs (AMD EPYC).", "r²SCAN single point, 4 runs (16 atoms, spin-polarised): from 20 s (36 k-points) to 43 s (192 k-points, light settings) on 4 vCPUs, summing to 2.2 min.", "r²SCAN single point, 11 runs (spin-polarised): from 12 s (16 atoms, 256 k-points, light settings) to 5.8 min (64 atoms, 288 k-points) on 16 vCPUs, summing to 13 min.", "r²SCAN relaxation, 4 runs (spin-polarised): from 32 s (16 atoms, 245 k-points, 4 steps) to 9.0 min (64 atoms, 288 k-points, 5 steps) on 16 vCPUs, summing to 14 min.", "r²SCAN single point with band energies (16 atoms, 1,152 k-points, bands at 100 k-points, spin-polarised): 62 s on 16 vCPUs (Intel Xeon).", "Together these used 7.5 vCPU-hours."]}}